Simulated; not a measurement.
{"formula": "Pd6SnAs", "space_group": "P4/mmm", "property": "orbital make-up of the electronic states", "method": {"name": "r²SCAN, with Löwdin's projections of the states", "program": "our DFT code", "known_error": "In our tests on 61 crystals, our DFT code and VASP agreed within 0.05 eV on a centre and 1 point on a share nine times in ten, but another choice of orbitals often changes a share by 10 to 60% of itself, and typically moves a centre by 0.1 eV, or by 0.3 for an early metal's d and 0.7 for a metal's p."}, "notes": ["Our DFT code projects the states on free atoms' orbitals, made orthogonal by Löwdin's method, and our own script averages over energy, so counts and shares are approximate.", "A shell's centre is the mean energy of the middle 80% of its filled states, over all its element's atoms, and its marks are the means around their 10% and 90% points. Its count includes its share of the bonds, so a formally empty shell has one too.", "Energies are from the Fermi level, and states are counted down to −12 eV, or −17 for Sn 5s, Sn 5p, As 4s and As 4p. A shell may have gaps between its marks, so its centre is a mean and needn't be a level. Weight in a distant band can pull a mark far out, and the centre too.", "Densities of states are of both spins, and are converged to about 5%, except beside narrow peaks and in dips. Those at the Fermi level are averaged over about 0.1 eV, so beside a steep edge they take in its tail.", "The rest of the states lies in shells that aren't named, such as most elements' outer s, or in no orbital, as between the atoms. Most metals' empty p shells aren't projected on, so their neighbours' counts and shares take in part of that weight.", "These states are calculated without spin–orbit coupling, which would split Sn 5p."], "values": {"filled_shells": {"Pd 4d": {"electrons_per_atom": 9.3, "centre_eV": -3.05, "lower_mark_eV": -5.1, "upper_mark_eV": -1.2}, "Sn 5s": {"electrons_per_atom": 1.4, "centre_eV": -8.0, "lower_mark_eV": -9.8, "upper_mark_eV": -1.2}, "Sn 5p": {"electrons_per_atom": 2.4, "centre_eV": -4.64, "lower_mark_eV": -6.3, "upper_mark_eV": -2.0}, "As 4s": {"electrons_per_atom": 1.7, "centre_eV": -11.53, "lower_mark_eV": -12.8, "upper_mark_eV": -2.5}, "As 4p": {"electrons_per_atom": 3.2, "centre_eV": -5.02, "lower_mark_eV": -6.5, "upper_mark_eV": -1.4}}, "states_at_the_fermi_level_per_eV_per_atom": 0.46, "mean_states_per_eV_per_atom_in_ranges_from_the_fermi_level": {"−1.5 to 0 eV": 0.7, "−0.3 to 0 eV": 0.31, "0 to 0.3 eV": 0.62, "0 to 1.5 eV": 0.47}, "shares_at_the_fermi_level_percent": {"Pd 4d": 57, "As 4p": 25, "Sn 5p": 7, "Sn 5s": 1, "As 4s": 1, "the rest": 9}, "states_at_the_fermi_level_per_eV_per_atom_of_its_element": {"Pd 4d": 0.35, "Sn 5s": 0.053, "Sn 5p": 0.26, "As 4s": 0.05, "As 4p": 0.9}}, "structure": {"cell": {"a": 3.969, "c": 7.914}, "sites": [["Pd", "1a", 0, 0, 0], ["Pd", "1b", 0, 0, 0.5], ["Pd", "4i", 0, 0.5, 0.2549], ["Sn", "1c", 0.5, 0.5, 0], ["As", "1d", 0.5, 0.5, 0.5]], "relaxed_in": "r²SCAN", "starting_structure": "a calculated one from the Alexandria database"}, "ground_state": {"method": "r²SCAN", "program": "our DFT code", "energy_above_hull_meV_per_atom": 105, "magnetic_order": "none"}, "notes_on_the_results": {"notes": ["Within 1.5 eV of the Fermi level the density of states, per eV and atom and averaged over about 0.1 eV, is highest (1.60) at the lower end of that range. Within 1.5 eV of the Fermi level it is lowest (0.21) at −0.30 eV."]}, "run_times": {"this_property": ["Our DFT code, r²SCAN single point with density of states (8 atoms, 405 k-points, 2,601-point k-mesh for the density of states): 13 s on 16 vCPUs (AMD EPYC)."]}}